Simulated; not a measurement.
{"formula": "Sn3O4", "space_group": "P4_2/mbc", "property": "Seebeck coefficient against doping and temperature", "of": {"carriers": "holes"}, "method": {"name": "Boltzmann equation at a constant relaxation time, on HSE06's bands with spin–orbit coupling, as our own script fitted them to its levels and r²SCAN's", "program": "The DFT code and BoltzTraP2 26.3.1", "known_error": "In our only tests with gaps over 1 eV in r²SCAN, on three oxides and TiCoSb, whose gaps reach 2.2 eV, it fell short of all 14 measured coefficients, typically by a third. Our checks add no k-points between the lines that a note describes, so a value can occasionally be off by several times what they show, above all where many bands cross near an edge, as in a supercell."}, "notes": ["Each mass is that of one parabolic band with as many holes and the same conductivity or Seebeck coefficient.", "The values without an axis are for grains of all orientations side by side.", "While one sign of carrier conducts, the coefficient depends on how the relaxation time changes with energy, and not on its length. The second set of values has scattering in proportion to the density of states, which in doped crystals missed measurements by more, nearly always falling short, and sometimes had the wrong sign.", "The highest power factor is sought among the dopings of 10¹⁷ to 10²¹ per cm³ that give the coefficient the carriers' own sign, and leave the Fermi level within 0.5 eV of the gap.", "Doping only moves the Fermi level in the static crystal's bands, which is crude at 10²¹ per cm³. Phonon drag and polarons are left out, and whether the crystal can be so doped or so heated isn't calculated.", "The remaining notes are on the crystal's structure and ground state.", "The gap in r²SCAN is typically 20 to 30% too narrow, by our tests."], "structure": {"cell": {"a": 8.678, "c": 6.222}, "sites": [["Sn", "4d", 0, 0.5, 0.25], ["Sn", "8h", 0.1482, 0.1657, 0], ["O", "8g", 0.3314, 0.8314, 0.25], ["O", "8h", 0.1002, 0.6246, 0]], "relaxed_in": "r²SCAN", "starting_structure": "a guess, made by putting other elements into another crystal's structure, and relaxing or resizing it with learned potentials"}, "values": {"net_doping_per_cm3": [1e+18, 1e+19, 1e+20, 1e+21], "seebeck_coefficient_microvolt_per_K": {"300 K": [627, 430, 239, 84], "600 K": [715, 516, 320, 134], "900 K": [754, 556, 358, 163]}, "seebeck_coefficient_with_scattering_by_density_of_states_microvolt_per_K": {"300 K": [566, 369, 182, 78], "600 K": [678, 480, 287, 121], "900 K": [729, 531, 334, 148]}, "seebeck_coefficient_by_axis_microvolt_per_K": {"a": {"300 K": [621, 424, 233, 82], "600 K": [712, 514, 318, 135], "900 K": [755, 557, 359, 167]}, "c": {"300 K": [640, 442, 252, 86], "600 K": [720, 521, 324, 131], "900 K": [752, 554, 355, 156]}}, "conductivity_over_relaxation_time_1e18_per_ohm_m_s": {"300 K": [0.021, 0.21, 2.0, 17], "600 K": [0.018, 0.18, 1.7, 16], "900 K": [0.016, 0.16, 1.6, 15]}, "conductivity_over_relaxation_time_by_axis_1e18_per_ohm_m_s": {"a": {"300 K": [0.021, 0.21, 2.0, 15], "600 K": [0.017, 0.17, 1.7, 15], "900 K": [0.016, 0.16, 1.5, 15]}, "c": {"300 K": [0.021, 0.21, 2.0, 19], "600 K": [0.019, 0.19, 1.9, 18], "900 K": [0.017, 0.17, 1.7, 16]}}, "fermi_level_below_the_valence_band_top_eV": {"300 K": [-0.12, -0.06, 0.0, 0.11], "600 K": [-0.31, -0.19, -0.06, 0.09], "900 K": [-0.51, -0.33, -0.15, 0.07]}, "conductivity_mass_in_electron_masses": {"300 K": [1.3, 1.4, 1.4, 1.7], "600 K": [1.6, 1.6, 1.6, 1.8], "900 K": [1.7, 1.7, 1.8, 1.9]}, "seebeck_mass_in_electron_masses": {"300 K": [2.8, 2.8, 2.9, 2.9], "600 K": [2.8, 2.8, 2.8, 2.6], "900 K": [2.5, 2.5, 2.5, 2.3]}, "highest_power_factor_over_relaxation_time_1e10_W_per_m_K2_s": {"300 K": 14, "600 K": 30, "900 K": 41}, "doping_at_that_power_factor_per_cm3": {"300 K": 4e+20, "600 K": 7e+20, "900 K": 9e+20}, "seebeck_coefficient_at_that_power_factor_microvolt_per_K": {"300 K": 148, "600 K": 166, "900 K": 176}, "gap_of_these_bands_eV": 2.34}, "ground_state": {"method": "r²SCAN", "program": "dft", "energy_above_hull_meV_per_atom": 38, "magnetic_order": "none"}, "notes_on_the_results": {"notes": ["The bands are r²SCAN's, corrected by a fit to HSE06's own levels at 35 k-points. Near the edges the fit misses a point that is left out of it by about 1 meV, on average.", "The bands have a gap of 2.34 eV, against a gap of 1.84 eV in r²SCAN with spin–orbit coupling.", "Within 0.3 eV of their top, the valence bands have maxima at M (one valley, shared by 2 bands) and at Γ (one valley, 0.09 eV lower). Valleys with a barrier of under 15 meV between them count as one. Where two bands cross, the interpolation can make the crossing look like a valley.", "The sums count the calculated bands' states within 1.2 eV of the band edges, with BoltzTraP2's limit on the Fermi function's argument (fd._FD_XMAX) set to 60. For the second set, our script finds the mean squared velocity at each energy in bins of 0.005 meV, on up to eight randomly shifted k-meshes.", "BoltzTraP2 interpolated the bands from 233 k-points that symmetry leaves distinct, and misses further points near the edges by about 1 meV. The crystal's lattice planes lie up to 8.7 Å apart, so each k-point near a band edge was put on a line of 12 across the zone, at right angles to those planes. As a check, the sums were repeated with lines of half as many, with other random shifts. That changes the given tables of Seebeck coefficients and conductivities by 2% or less, with a coefficient's size taken as at least 86 μV/K and at most 500."]}, "run_times": {"this_property": ["r²SCAN+SOC single point with band energies, 6 runs (28 atoms, 24 k-points): from 21 s (bands at 4 k-points) to 93 s (bands at 58 k-points) on 16 vCPUs, summing to 4.7 min.", "Gaussian-process model of a hybrid's correction to the bands, 3 runs: 1 s each on 4 vCPUs (AMD EPYC), summing to 3 s.", "HSE06+SOC single point with band energies, 5 runs (28 atoms, 8 k-points, bands at 6 k-points, light settings): 2.2 to 3.6 min each on 32 vCPUs (Intel Xeon), summing to 15 min.", "r²SCAN+SOC single point with band energies, 2 runs (28 atoms, 24 k-points): 98 s (bands at 60 k-points) and 1.8 min (bands at 59 k-points) on 16 vCPUs (Intel Xeon).", "BoltzTraP2, band interpolation and Boltzmann transport, 2 runs (28 atoms, 10 bands): 6 s (173 irreducible k-points) and 7 s (233 irreducible k-points) on 4 vCPUs (AMD EPYC).", "BoltzTraP2, band interpolation and search for valleys (28 atoms, 10 bands, 120 irreducible k-points): 2 s on 4 vCPUs (AMD EPYC).", "Together these used 10 vCPU-hours."]}}